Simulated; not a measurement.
{"formula": "Ba2SrV2O8", "space_group": "R3m", "property": "elastic stiffness", "method": {"name": "r²SCAN, from the stresses under strains of about 1% with the atoms relaxed, at 0 K", "program": "dft", "known_error": "In our tests of r²SCAN on semiconductors and insulators without moments, the bulk modulus was typically 6% from the measured one (167 crystals), and the shear modulus 4%, mostly too high (57)."}, "notes": ["The constants are the independent ones, in Voigt's notation, with x along a and y in the plane of a and b.", "The first three moduli are a polycrystal's, as Hill's means of Reuss's and Voigt's bounds, and they give the sound speeds and the Debye temperature. The hydrostatic bulk modulus is a single crystal's, in the limit of zero pressure. The minimum conductivity is Cahill's estimate of what vibrations alone would carry in the same solid fully disordered, at high temperature, and isn't the crystal's.", "An elastically stable crystal can still have unstable vibrations.", "The remaining notes are on the crystal's structure and ground state.", "In our tests on thirteen oxides of pentavalent V, the gap in r²SCAN was from 13% narrower than the measured one to 30% wider, and more often wider."], "structure": {"cell": {"a": 5.728, "c": 20.931}, "sites": [["Ba", "3a", 0, 0, 0], ["Ba", "3a", 0, 0, 0.2041], ["Sr", "3a", 0, 0, 0.4094], ["V", "3a", 0, 0, 0.6121], ["V", "3a", 0, 0, 0.7957], ["O", "3a", 0, 0, 0.5304], ["O", "3a", 0, 0, 0.8766], ["O", "9b", 0.1628, 0.8372, 0.7687], ["O", "9b", 0.1714, 0.8286, 0.3075]], "relaxed_in": "r²SCAN", "starting_structure": "a calculated one from the Materials Project"}, "values": {"bulk_modulus_GPa": 82.2, "shear_modulus_GPa": 31.6, "young_modulus_GPa": 84.1, "poisson_ratio": 0.33, "elastically_stable": true, "elastic_constants_GPa": {"C11": 114, "C12": 57.1, "C13": 58.6, "C33": 177, "C44": 28.4, "C14": -1.9}, "density_g_per_cm3": 4.96, "hydrostatic_bulk_modulus_GPa": 80.6, "bulk_modulus_bounds_GPa": [80.6, 83.8], "shear_modulus_bounds_GPa": [30.8, 32.5], "universal_anisotropy_index": 0.32, "bulk_over_shear_modulus": 2.6, "young_moduli_along_x_y_z_GPa": [79.6, 79.6, 137], "linear_compressibilities_along_x_y_z_per_TPa": [5.05, 5.05, 2.31], "longitudinal_sound_speed_km_per_s": 5.01, "transverse_sound_speed_km_per_s": 2.52, "mean_sound_speed_km_per_s": 2.83, "debye_temperature_K": 340, "minimum_lattice_thermal_conductivity_W_per_m_K": 0.91}, "ground_state": {"method": "r²SCAN", "program": "dft", "energy_above_hull_meV_per_atom": 9, "magnetic_order": "none"}, "run_times": {"this_property": ["r²SCAN relaxation in a fixed cell for the elastic constants, 4 runs (13 atoms, 108 k-points): from 19 s (6 steps) to 22 s (5 steps) on 16 vCPUs (AMD EPYC), summing to 80 s.", "r²SCAN relaxation in a fixed cell for the elastic constants (13 atoms, 108 k-points, 3 steps): 22 s on 4 vCPUs (AMD EPYC).", "Together these used 23 vCPU-minutes."]}}